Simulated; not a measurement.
{"formula": "Ag12Sb4S13", "space_group": "I-43m", "property": "orbital make-up of the electronic states", "method": {"name": "r²SCAN, with Löwdin's projections of the states", "program": "our DFT code", "known_error": "In our tests on 61 crystals, our DFT code and VASP agreed within 0.05 eV on a centre and 1 point on a share nine times in ten, but another choice of orbitals often changes a share by 10 to 60% of itself, and typically moves a centre by 0.1 eV, or by 0.3 for an early metal's d and 0.7 for a metal's p."}, "notes": ["Our DFT code projects the states on free atoms' orbitals, made orthogonal by Löwdin's method, and our own script averages over energy, so counts and shares are approximate.", "A shell's centre is the mean energy of the middle 80% of its filled states, over all its element's atoms, and its marks are the means around their 10% and 90% points. Its count includes its share of the bonds, so a formally empty shell has one too.", "Energies are from the Fermi level, and states are counted down to −12 eV, or −17 for Sb 5s, Sb 5p and S 3p. A shell may have gaps between its marks, so its centre is a mean and needn't be a level. Weight in a distant band can pull a mark far out, and the centre too.", "Densities of states are of both spins, and are converged to about 5%, except beside narrow peaks and in dips. Those at the Fermi level are averaged over about 0.1 eV, so beside a steep edge they take in its tail.", "The rest of the states lies in shells that aren't named, such as most elements' outer s, or in no orbital, as between the atoms. Most metals' empty p shells aren't projected on, so their neighbours' counts and shares take in part of that weight.", "These states are calculated without spin–orbit coupling, which would split Sb 5p."], "values": {"filled_shells": {"Ag 4d": {"electrons_per_atom": 9.8, "centre_eV": -3.22, "lower_mark_eV": -4.5, "upper_mark_eV": -1.4}, "Sb 5s": {"electrons_per_atom": 1.8, "centre_eV": -8.59, "lower_mark_eV": -13.8, "upper_mark_eV": -2.1}, "Sb 5p": {"electrons_per_atom": 2.6, "centre_eV": null, "lower_mark_eV": null, "upper_mark_eV": -1.0}, "S 3p": {"electrons_per_atom": 4.8, "centre_eV": -2.87, "lower_mark_eV": -5.3, "upper_mark_eV": -0.3}}, "states_at_the_fermi_level_per_eV_per_atom": 0.85, "mean_states_per_eV_per_atom_in_ranges_from_the_fermi_level": {"−1.5 to 0 eV": 0.9, "−0.3 to 0 eV": 1.01, "0 to 0.3 eV": 0.25, "0 to 1.5 eV": 0.05}, "shares_at_the_fermi_level_percent": {"S 3p": 62, "Ag 4d": 29, "Sb 5p": 3, "Sb 5s": 1, "the rest": 4}, "states_at_the_fermi_level_per_eV_per_atom_of_its_element": {"Ag 4d": 0.6, "Sb 5s": 0.073, "Sb 5p": 0.2, "S 3p": 1.18}}, "structure": {"cell": {"a": 11.173}, "sites": [["Ag", "12d", 0.25, 0.5, 0], ["Ag", "12e", 0.221, 0, 0], ["Sb", "8c", 0.2369, 0.2369, 0.2369], ["S", "2a", 0, 0, 0], ["S", "24g", 0.1235, 0.1235, 0.6429]], "relaxed_in": "r²SCAN", "starting_structure": "a calculated one from the Open Quantum Materials Database"}, "ground_state": {"method": "r²SCAN", "program": "our DFT code", "energy_above_hull_meV_per_atom": 36, "magnetic_order": "none"}, "notes_on_the_results": {"notes": ["Part of Sb 5p lies far down, among the s bands, which pull its lower mark down to −11.2 eV, and can pull its centre too, which comes out at −3.96 eV, so neither is given as a value.", "Within 1.5 eV of the Fermi level the density of states, per eV and atom and averaged over about 0.1 eV, is highest (1.13) at −0.05 eV. It stays above half of that from −2.43 to +0.08 eV, which reaches beyond those 1.5 eV. Within 1.5 eV of the Fermi level it is lowest (0.000) at +1.15 eV.", "The remaining notes are on the crystal's structure and ground state.", "The ground state's Fermi level lies about 0.3 eV below a gap of about 1.7 eV, with 2 holes between them for every 29 atoms."]}, "run_times": {"this_property": ["Our DFT code, r²SCAN single point with density of states (29 atoms, 5×5×5 k-mesh, 9×9×9 k-mesh for the density of states): 3.0 min on 16 vCPUs (Intel Xeon)."]}}